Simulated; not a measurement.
{"stack_from_the_bottom_up": "W(110) | about 7.5 C atoms per nm² | W(110)", "subject": "The electrical resistance and the adhesion of a join that holds foreign atoms, such as an etch, a precursor or the air leaves, as at the floor of a via in a chip's wiring.", "series": ["Conductors on both sides of about 7.5 C atoms per nm² (what changes is the conductor)", "W(110) | about 7.5 C atoms per nm² | another conductor (what changes is that conductor, and with it the match of the lattices)", "C between two crystals of W(110) (what changes is its amount)", "About 7.5 foreign atoms per nm² between two crystals of W(110) (what changes is their element)"], "method": {"structure": "Plane-wave PAW r²SCAN in our DFT code, at 0 K, with a smooth cutoff centred on 450 eV and no spin–orbit coupling. The slab has 84 atoms and 57 Å², with vacuum beyond it and a dipole correction. Its crystals share one plane lattice, at which each bulk was relaxed along the normal. Each lead's outer planes keep that bulk's spacing, and the upper ones move as one block. The rest was relaxed with 14 k-points in the plane and 0.2 eV of Gaussian smearing, without spin.", "search": "The learned potentials PET-MAD-XS and PET-MAD proposed forms, in 720 relaxations and short anneals. Those varied each crystal's translation and twin, the foreign atoms' places, and the number of each lead's atoms at its face (by whole formula units), which come from or go to its bulk. 4 of 4 independent searches ended within 0.01 J/m² of PET-MAD's lowest. r²SCAN relaxed 12 forms, and the lowest that kept both leads' crystals whole is given. The faces, their orientation and the repeat were chosen, and the foreign atoms were kept at the join and from forming a gas's molecules, so their loss wasn't tried.", "resistance": "Landauer transmission at zero bias between two semi-infinite perfect crystals, from plane-wave PAW DFT in our DFT code, in r²SCAN, PBEsol, LAK (the meta-GGA of Lebeda, Aschebrock and Kümmel) and PBEsol+SOC (with spin–orbit coupling), all on one structure. The junction's potential comes from a slab of 164 atoms, with about 15 Å or more of each crystal, k-points that span 38 Å or more, a Gaussian smearing of 0.1 eV and no search for lower electronic states. Each crystal's potential comes from a bulk run of its own. The plane waves fade out smoothly around 390 eV in r²SCAN, 390 eV in PBEsol, 570 eV in LAK and 390 eV in PBEsol+SOC. The conductance per area, G, is averaged over the electrons' energies at 300 K, with the atoms at rest, and is summed over 100 inequivalent k-points in r²SCAN, on a fixed mesh of 14×14. With G₁ and G₂ the perfect crystals' ballistic conductances, the specific resistance is 1/G − (1/G₁ + 1/G₂)/2, a formula that takes the arriving electrons' directions to be randomised. 1 fΩ m² is 10⁻¹⁵ Ω m².", "adhesion": "The work of separation is the least that was found for a cut at the join, with the foreign atoms free to take any place on either face, so a fast crack may need more. The leads' atoms only relax after each such move, though that can rebuild a face. None comes from or goes to the bulk on parting, so the faces keep any vacancies of the join. The potentials relaxed 1,228 partings, and r²SCAN their best 6. Those came from two independent searches, whose works differed by 0.18 J/m² (3.3%). They tried other places for the foreign atoms only in cuts that ran among them or within about a plane of the nearest, though then from any depth, and only relaxed the other cuts. Each half keeps the stack's plane lattice, and was shaken and relaxed by r²SCAN, with no other search for reconstructions. The energies are single points with 30 k-points and 0.15 eV of smearing, extrapolated to none, each with a search for lower electronic states, which tries other magnetic orders in r²SCAN only. PBEsol and RPBE use r²SCAN's structures, scaled evenly to their own mean volume of the two leads."}, "checks_and_errors": {"resistance": "This method missed its lab check. On sharp joins of 27 pairs of elemental metals, the main method differed from the resistances measured in cold, mostly sputtered multilayers by a factor of 1.8 on average, with 16 too high, and several off by over threefold. A magnet counted by a quarter of the sum of its two spins' resistances. Without the 4 pairs that mix most in those samples the mean factor was 1.6. Where two pairs' measurements differ by over 75%, it ordered them rightly 83% of the time. Through a layer of h-BN it was many orders of magnitude under the one measurement, whose transferred sheet may not have been in clean contact. We found no usable measurement for a conducting liner, a residue or a compound's join. As a second code, SIESTA with TBtrans repeated 88 of our smaller junctions in PBEsol, on the same structures and by the same formula. Of those, 53 had a liner or residue, and 81 were drawn at random. It gave no result on 2 more. It hadn't finished 2 more. Our DFT code's whole resistance differed from SIESTA's by a median 1.9%, and by at most 17%.", "adhesion": "Works of adhesion missed our lab check, on 12 similar pairs, nearly all with Cu. Clean cells at 0 K differed from the measurements, most of which were made hot, by 99% of their size on average (10 too high).", "our_tests_of_these_stacks": "In 12 stacks, longer leads with refined k-points moved the resistance by under 4%, but by 9% through graphene. In eight, denser k-points moved the work by under 1%. The structure is far less sure. Nearly tied forms have differed twofold in resistance. In ten such joins a repeat of 1.6 to 2 times the area, with nearly the same amount, changed the resistance by a median 11% and by up to 33%. It changed the work by a median 11% and by up to 43%, except that the weakest join's doubled. Those changes include any misses of the searches. In 12 drawn at random, a search of twice the effort from another seed ended over 0.01 J/m² lower twice and higher twice, by up to 0.09 J/m² (about 4% of a typical work). ", "limits": "A join with foreign atoms is in the lowest form that was found with the conductors' faces free to rearrange, and not as a process would leave it. Leads of one conductor are aligned or twinned, so their clean join has no ordinary grain boundary and little or no resistance, whereas two conductors' has its own. The repeat is too small for wide islands. Semilocal functionals can make an oxide or a halide conduct too well."}, "layers_in_r²SCAN": {"lower W": {"crystal": "bcc", "surface_cells": 8, "principal_strains_in_the_plane_percent": [0.0, 0.0], "strain_along_the_normal_percent": 0.0}, "C": {"atoms": {"C": 4}, "atoms_per_nm2": 7.0, "range_of_their_heights_A": 0.03}, "upper W": {"crystal": "bcc", "surface_cells": 8, "principal_strains_in_the_plane_percent": [0.0, 0.0], "strain_along_the_normal_percent": 0.0, "least_angle_between_its_closest_rows_and_those_of_the_crystal_below_deg": 0}, "the_conductor's_atoms_at_the_join_beyond_two_perfect_faces": 0}, "resistance": {"by_method": {"r²SCAN": {"conductance_per_fOhm_m2": 0.4228, "perfect_crystal's_ballistic_conductance_per_fOhm_m2": 0.8, "percent_of_channels_reflected": 47.2, "change_in_the_resistance_on_every_other_k_point_percent": -2.1}, "PBEsol": {"conductance_per_fOhm_m2": 0.4598, "perfect_crystal's_ballistic_conductance_per_fOhm_m2": 0.89, "percent_of_channels_reflected": 48.3, "change_in_the_resistance_on_every_other_k_point_percent": 0.0}, "LAK": {"conductance_per_fOhm_m2": 0.3926, "perfect_crystal's_ballistic_conductance_per_fOhm_m2": 0.697, "percent_of_channels_reflected": 43.6, "change_in_the_resistance_on_every_other_k_point_percent": 2.7}, "PBEsol+SOC": {"conductance_per_fOhm_m2": 0.3781, "perfect_crystal's_ballistic_conductance_per_fOhm_m2": 0.747, "percent_of_channels_reflected": 49.4, "change_in_the_resistance_on_every_other_k_point_percent": -1.1}}, "range_across_methods_as_percent_of_their_mean": 22.1, "what_it_adds_to_a_via_of_10_by_10_nm_in_r²SCAN_ohm": 11.2}, "adhesion": {"the weakest cut": {"work_of_separation_J_m2": {"r²SCAN": 5.38, "PBEsol": 5.75, "RPBE": 4.67}, "C_atoms_on_each_half": {"lower": 1, "upper": 3}, "outer_layers_of_each_relaxed_half_ending_at_its_face": {"lower": "8 W / 8 W / 1 C", "upper": "8 W / 8 W / 3 C"}, "work_functions_of_the_parted_faces_in_r²SCAN_eV": {"lower half": 5.05, "upper half": 5.14}, "bonds_that_formed_on_parting": {"C-C": 1}}}, "other_low_forms": [{"r²SCAN_energy_over_the_given_form_J_m2": 0.041, "r²SCAN_specific_resistance_fOhm_m2": 1.04}, {"r²SCAN_energy_over_the_given_form_J_m2": 0.086, "r²SCAN_specific_resistance_fOhm_m2": 1.24}], "with_copper_for_comparison": {"Cu(111) | about 7.5 C atoms per nm² | Cu(111)": {"specific_resistance_fOhm_m2": {"r²SCAN": 0.567, "PBEsol": 0.557, "LAK": 0.581}, "work_of_separation_J_m2": {"r²SCAN": 2.4, "PBEsol": 2.69, "RPBE": 1.56}}}, "bonds_and_charges_in_r²SCAN": {"C": {"its_atoms": {"C": {"atoms": 4, "mean_bader_charge_e": -1.66}}, "their_neighbours": {"C-C": {"shortest_A": 2.78}, "C-W": {"shortest_A": 2.05, "within_2.65_A": {"for_each_atom": 6.0, "mean_A": 2.13}}}, "the_leads'_atoms_that_it_touches_beyond_that_range": {"W": {"atoms": 14, "mean_bader_charge_e": 0.45}}}, "the leads' deeper relaxed planes": {"lower W": {"W": {"atoms": 16, "mean_bader_charge_e": 0.02}}, "upper W": {"W": {"atoms": 16, "mean_bader_charge_e": 0.02}}}, "net_bader_charge_e_per_nm2": {"C": -11.7}}, "notes": ["From the bottom up, the repeat's layers of atoms around the C are 8 W / 8 W / 4 C / 8 W / 8 W, with 2.3, 1.3, 1.3 and 2.3 Å between their mean heights. The plane there that the fewest bonds between the leads' atoms cross has 49% as many as in the lower crystal, counting a bond as fading from 2.83 to 3.16 Å."], "structure": {"about": "The relaxed slab. Its first 16 atoms and its next 16 are perfect crystal, which the lower and the upper lead continue.", "cell_A": [[7.7624, 0.0, 0.0], [2.5875, 7.3185, 0.0], [0.0, 0.0, 34.0]], "atoms_A": [["W", 5.175, 3.659, 8.741], ["W", 5.175, 6.404, 8.741], ["W", 2.587, 1.83, 8.741], ["W", 2.587, 4.574, 8.741], ["W", 0.0, 0.0, 8.741], ["W", 7.762, 2.744, 8.741], ["W", 7.762, 5.489, 8.741], ["W", 5.175, 0.915, 8.741], ["W", 6.469, 4.574, 6.5], ["W", 3.881, 0.0, 6.5], ["W", 3.881, 2.744, 6.5], ["W", 3.881, 5.489, 6.5], ["W", 1.294, 0.915, 6.5], ["W", 1.294, 3.659, 6.5], ["W", 9.056, 6.404, 6.5], ["W", 6.469, 1.83, 6.5], ["W", 0.939, 1.478, 24.79], ["W", 8.701, 4.222, 24.79], ["W", 8.701, 6.967, 24.79], ["W", 6.114, 2.393, 24.79], ["W", 6.114, 5.137, 24.79], ["W", 3.526, 0.563, 24.79], ["W", 3.526, 3.308, 24.79], ["W", 3.526, 6.052, 24.79], ["W", 7.407, 0.563, 27.031], ["W", 7.407, 3.308, 27.031], ["W", 7.407, 6.052, 27.031], ["W", 4.82, 1.478, 27.031], ["W", 4.82, 4.222, 27.031], ["W", 4.82, 6.967, 27.031], ["W", 2.232, 2.393, 27.031], ["W", 2.232, 5.137, 27.031], ["W", 1.368, 0.849, 15.356], ["W", 1.293, 3.549, 15.401], ["W", 9.039, 6.287, 15.402], ["W", 6.525, 1.768, 15.44], ["W", 6.385, 4.695, 15.589], ["W", 3.888, 0.157, 15.578], ["W", 3.878, 2.891, 15.582], ["W", 3.811, 5.593, 15.566], ["W", 2.611, 1.836, 13.202], ["W", 2.6, 4.57, 13.217], ["W", 2.584, 7.307, 13.196], ["W", 7.746, 2.759, 13.211], ["W", 7.744, 5.49, 13.222], ["W", 5.164, 0.928, 13.241], ["W", 5.164, 3.685, 13.267], ["W", 5.185, 6.405, 13.241], ["W", 3.885, 2.744, 10.987], ["W", 3.886, 5.485, 10.992], ["W", 1.293, 0.915, 10.987], ["W", 1.294, 3.661, 10.985], ["W", 9.051, 6.405, 10.983], ["W", 6.461, 1.832, 10.983], ["W", 6.461, 4.575, 10.985], ["W", 3.879, -0.003, 10.991], ["W", 4.746, 4.288, 18.176], ["W", 4.89, 6.863, 17.966], ["W", 2.236, 2.246, 17.95], ["W", 2.226, 4.98, 17.954], ["W", 7.491, 0.442, 17.943], ["W", 7.352, 3.369, 18.092], ["W", 7.425, 6.169, 18.13], ["W", 4.821, 1.589, 18.131], ["W", 3.503, 3.301, 20.329], ["W", 3.517, 6.05, 20.291], ["W", 0.95, 1.452, 20.265], ["W", 8.713, 4.209, 20.29], ["W", 8.72, 6.965, 20.31], ["W", 6.13, 2.378, 20.321], ["W", 6.118, 5.148, 20.336], ["W", 3.514, 0.568, 20.315], ["W", 2.229, 2.393, 22.545], ["W", 2.235, 5.14, 22.541], ["W", 7.415, 0.563, 22.546], ["W", 7.416, 3.305, 22.549], ["W", 7.413, 6.051, 22.549], ["W", 4.82, 1.476, 22.547], ["W", 4.82, 4.222, 22.544], ["W", 4.816, 6.97, 22.54], ["C", 8.182, 4.826, 16.758], ["C", 5.694, 0.311, 16.774], ["C", 8.227, 2.043, 16.753], ["C", 5.65, 3.094, 16.779]]}, "run_times": ["r²SCAN relaxation of a bulk crystal, in our DFT code (1 atoms): 5 s on 8 vCPUs (AMD EPYC).", "r²SCAN relaxation of the bulk crystals on their common plane lattice, in our DFT code (1 atoms): 11 s on 16 vCPUs (AMD EPYC).", "search for the stack's forms with the learned potentials PET-MAD-XS and PET-MAD, 4 runs (84 atoms): 702 to 1,296 s each on 16 vCPUs (AMD EPYC, Intel Xeon).", "r²SCAN relaxation of the stack, in our DFT code, 12 runs (83 to 84 atoms): 16 to 30 s each on one H200.", "r²SCAN single point of a strained bulk crystal, in our DFT code (1 atoms): 15 s on 16 vCPUs (AMD EPYC).", "r²SCAN single point, in our DFT code, 5 runs (41 to 84 atoms): 21 to 40 s each on one H200.", "search for the weakest cut with the learned potentials PET-MAD-XS and PET-MAD, 2 runs (84 atoms): 227 to 276 s each on 16 vCPUs (AMD EPYC, Intel Xeon).", "r²SCAN relaxation of one of the parted halves, in our DFT code, 12 runs (40 to 44 atoms): 7 to 17 s each on one H200.", "PBEsol relaxation of a bulk crystal, in our DFT code (1 atoms): 4 s on 8 vCPUs (AMD EPYC).", "PBEsol single point, in our DFT code, 3 runs (41 to 84 atoms): 13 to 21 s each on one H200.", "RPBE relaxation of a bulk crystal, in our DFT code (1 atoms): 5 s on 8 vCPUs (AMD EPYC).", "RPBE single point, in our DFT code, 3 runs (41 to 84 atoms): 13 to 25 s each on one H200.", "r²SCAN transmission in our DFT code, 3 runs (164 atoms): 69 to 78 s each on one H200.", "PBEsol transmission in our DFT code (164 atoms): 69 s on one H200.", "LAK transmission in our DFT code (164 atoms): 98 s on one H200.", "PBEsol+SOC transmission in our DFT code (164 atoms): 341 s on one H200."]}